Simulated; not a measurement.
{"formula": "LaAs2", "space_group": "I4_1/amd", "property": "orbital make-up of the electronic states", "method": {"name": "r²SCAN, with Löwdin's projections of the states", "program": "our DFT code", "known_error": "In our tests on 61 crystals, our DFT code and VASP agreed within 0.05 eV on a centre and 1 point on a share nine times in ten, but another choice of orbitals often changes a share by 10 to 60% of itself, and typically moves a centre by 0.1 eV, or by 0.3 for an early metal's d and 0.7 for a metal's p."}, "notes": ["Our DFT code projects the states on free atoms' orbitals, made orthogonal by Löwdin's method, and our own script averages over energy, so counts and shares are approximate.", "A shell's centre is the mean energy of the middle 80% of its filled states, over all its element's atoms, and its marks are the means around their 10% and 90% points. Its count includes its share of the bonds, so a formally empty shell has one too.", "Energies are from the Fermi level, and states are counted down to −12 eV, or −17 for La 5d, As 4s and As 4p. A shell may have gaps between its marks, so its centre is a mean and needn't be a level. Weight in a distant band can pull a mark far out, and the centre too.", "Densities of states are of both spins, and are converged to about 5%, except beside narrow peaks and in dips. Those at the Fermi level are averaged over about 0.1 eV, so beside a steep edge they take in its tail.", "The rest of the states lies in shells that aren't named, such as most elements' outer s, or in no orbital, as between the atoms. Most metals' empty p shells aren't projected on, so their neighbours' counts and shares take in part of that weight.", "The d shell of La is wide enough to take in part of the neighbours' states, so its weight in the filled states and at the Fermi level can be too high.", "The f shell of La is empty in the free atom, so its count is mixed in from other states, and its weight in the filled states and at the Fermi level depends much on the projection."], "caution": "The crystal's structure or ground state is in some doubt; see the notes after the results.", "structure": {"origin_choice": 2, "cell": {"a": 4.262, "c": 32.776}, "sites": [["La", "8e", 0, 0.25, 0.307], ["As", "8e", 0, 0.25, 0.1252], ["As", "8e", 0, 0.25, 0.7704]], "relaxed_in": "r²SCAN", "starting_structure": "a calculated one from the Alexandria database"}, "values": {"filled_shells": {"La 5d": {"electrons_per_atom": 2.0, "centre_eV": null, "lower_mark_eV": null, "upper_mark_eV": -1.1}, "La 4f": {"electrons_per_atom": 0.2, "centre_eV": -1.75, "lower_mark_eV": -5.3, "upper_mark_eV": -0.3}, "As 4s": {"electrons_per_atom": 1.6, "centre_eV": -10.71, "lower_mark_eV": -12.9, "upper_mark_eV": -6.6}, "As 4p": {"electrons_per_atom": 3.4, "centre_eV": -3.02, "lower_mark_eV": -5.9, "upper_mark_eV": -1.1}}, "states_at_the_fermi_level_per_eV_per_atom": 0.29, "mean_states_per_eV_per_atom_in_ranges_from_the_fermi_level": {"−1.5 to 0 eV": 0.34, "−0.3 to 0 eV": 0.28, "0 to 0.3 eV": 0.33, "0 to 1.5 eV": 0.48}, "shares_at_the_fermi_level_percent": {"As 4p": 55, "La 5d": 27, "La 4f": 9, "As 4s": 5, "the rest": 3}, "states_at_the_fermi_level_per_eV_per_atom_of_its_element": {"La 5d": 0.24, "La 4f": 0.081, "As 4s": 0.024, "As 4p": 0.24}}, "ground_state": {"method": "r²SCAN", "program": "our DFT code", "energy_above_hull_meV_per_atom": 87, "magnetic_order": "none"}, "notes_on_the_results": {"notes": ["Part of La 5d lies far down, among the s bands, which pull its lower mark down to −10.4 eV, and can pull its centre too, which comes out at −3.42 eV, so neither is given as a value.", "Within 1.5 eV of the Fermi level the density of states, per eV and atom and averaged over about 0.1 eV, is highest (0.64) at +1.40 eV. Within 1.5 eV of the Fermi level it is lowest (0.25) at −0.55 eV.", "The remaining notes are on the crystal's structure and ground state.", "The crystal lies 87 meV per atom above another structure of this formula, one from the Materials Project in space group P2_1/c."]}, "run_times": {"this_property": ["Our DFT code, r²SCAN single point with density of states (12 atoms, 9×9×9 k-mesh, 16×16×16 k-mesh for the density of states): 1.9 min on 16 vCPUs (Intel Xeon)."]}}